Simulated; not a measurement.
{"formula": "EuZnAsF", "space_group": "P4/nmm", "property": "Mössbauer parameters", "of": {"nucleus": "151Eu"}, "method": {"name": "r²SCAN", "program": "dft", "known_error": "In our tests its isomer shifts missed 26 measured ones by 1.3 mm/s on average, of a range of 14."}, "notes": ["The parameters are for atoms at rest. Velocities are for the γ ray of 21.54 keV. The coupling is eQVzz, for the ground level's tabulated quadrupole moment Q of +903 mb (Stone, IAEA, INDC(NDS)-0833, 2021).", "The isomer shift is against EuF₃, from the density at the nucleus by a straight line that is fitted to the measured shifts of 26 sites. It spreads the shifts of Eu(II) about half as widely again as they are measured. For Eu(III) it has held only in oxides and a fluoride. Beside Cl and Br, r²SCAN left that ion partly divalent, and its shift 4 mm/s too low. We haven't compared this nucleus's calculated couplings with measured ones.", "Spin–orbit coupling is left out, which can move the gradients at and beside Eu. In our tests it moved some heavy elements' by next to nothing, and Bi's in Bi₂Se₃ by over half.", "The gradients are those of the magnetic state, whose order, uneven filling of the orbitals or slight distortion can give a site a gradient or an asymmetry that the structure's symmetry forbids.", "The remaining notes are on the crystal's structure and ground state.", "r²SCAN can make the volume of a compound of divalent Eu 5% too small.", "r²SCAN puts europium's filled 4f states too high, so the real gap may be much wider than r²SCAN's.", "r²SCAN can choose the wrong magnetic order, or give one to a crystal that really has none."], "caution": "The crystal's structure or ground state is in some doubt; see the notes after the results.", "structure": {"origin_choice": 2, "cell": {"a": 4.072, "c": 8.969}, "sites": [["Eu", "2c", 0.25, 0.25, 0.3402], ["Zn", "2a", 0.75, 0.25, 0], ["As", "2c", 0.25, 0.25, 0.8275], ["F", "2b", 0.75, 0.25, 0.5]], "relaxed_in": "r²SCAN", "starting_structure": "a calculated one from the Open Quantum Materials Database"}, "values": {"sites": {"Eu": {"isomer_shift_mm_per_s": -13.2, "quadrupole_coupling_mm_per_s": 5.64, "Vzz_1e21_V_per_m2": 4.49, "asymmetry": 0.01, "Vzz_axis": "along c"}}}, "ground_state": {"method": "r²SCAN", "program": "dft", "energy_above_hull_meV_per_atom": 0, "magnetic_order": "antiferromagnetic"}, "notes_on_the_results": {"notes": ["No hyperfine field is given, since in our tests at Eu and Gd its contact part was 3 to 8 times the whole measured field.", "The remaining notes are on the crystal's structure and ground state.", "Going by its formulas, the lowest mixture of competing phases holds more trivalent Eu than the crystal does. r²SCAN binds that ion too weakly, and so puts the crystal too low against that mixture."]}, "run_times": {"this_property": ["r²SCAN single point with electric field gradients (16 atoms, 288 k-points, spin-polarised): 57 s on 16 vCPUs (AMD EPYC)."]}}